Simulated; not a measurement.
{"formula": "Ni3Cu2Zn4", "space_group": "C2/m", "property": "electric field gradients and quadrupole couplings", "method": {"name": "r²SCAN", "program": "our DFT code", "known_error": "In our tests on 74 crystals, 83 quadrupole couplings of various elements lay typically 10% from the measured ones, and within 25% four times in five, though small ones can be far off."}, "notes": ["The gradients are for atoms at rest. Vzz is the tensor's principal value of largest size. A coupling is the size of eQVzz/h, for the isotope's tabulated quadrupole moment Q (Stone, IAEA, INDC(NDS)-0833, 2021). A site's number counts its element's sites in the structure's order."], "caution": "Some of these results are doubtful; see the notes after them.", "structure": {"cell": {"a": 7.747, "b": 3.718, "c": 7.573, "beta": 103.45}, "sites": [["Ni", "2a", 0, 0, 0], ["Ni", "4i", 0.3336, 0, 0.4417], ["Cu", "4i", 0.3295, 0, 0.7757], ["Zn", "4i", 0.0094, 0, 0.3391], ["Zn", "4i", 0.3363, 0, 0.1124]], "relaxed_in": "r²SCAN", "starting_structure": "a calculated one from the Alexandria database"}, "values": {"sites": {"Ni1": {"Vzz_1e21_V_per_m2": 1.9, "asymmetry": 0.0, "isotope": "61Ni", "quadrupole_coupling_size_MHz": 7.45, "highest_NQR_line_MHz": 3.73}, "Ni2": {"Vzz_1e21_V_per_m2": null}, "Cu": {"Vzz_1e21_V_per_m2": 3.03, "asymmetry": 0.37, "Vzz_axis": "at 49° to its shortest bond (to Zn)", "isotope": "63Cu", "quadrupole_coupling_size_MHz": 16.1, "highest_NQR_line_MHz": 8.23}, "Zn1": {"Vzz_1e21_V_per_m2": 0.86, "asymmetry": 0.06, "isotope": "67Zn", "quadrupole_coupling_size_MHz": 2.55, "highest_NQR_line_MHz": 0.764}, "Zn2": {"Vzz_1e21_V_per_m2": -1.73, "asymmetry": 0.11, "isotope": "67Zn", "quadrupole_coupling_size_MHz": 5.1, "highest_NQR_line_MHz": 1.53}}}, "ground_state": {"method": "r²SCAN", "program": "our DFT code", "energy_above_hull_meV_per_atom": 54, "magnetic_order": "none"}, "notes_on_the_results": {"notes": ["In 10²¹ V/m², Vzz comes out as −0.29 (asymmetry 0.41) at Ni2. That isn't given as a value, since it changes much with the k-points.", "By Löwdin's projections, Cu's d orbitals hold 9.80 electrons, and dxy + dx²−y² − (dxz + dyz)/2 − dz² is 0.00, with z along the axis of Vzz. These counts move charge from anions to cations, so they compare only between sites with like neighbours, and to about 0.03 electron. A positive imbalance makes Vzz more positive, but uneven p orbitals, which aren't counted, often outweigh it.", "The gradient at Ni1 is less sure than the known error says. In our repeats of gradients over 0.3 × 10²¹ V/m² that passed our other checks, our DFT code's and VASP's sizes differed by over a quarter at 17 of 48 sites of Ni and 12 of 44 of Ir, against 4% of all others.", "At Ni1, Zn1 and Zn2, a coarser mesh of k-points may change the gradient by up to a quarter, or by 0.04 × 10²¹ V/m² where it is small."]}, "run_times": {"this_property": ["Our DFT code, r²SCAN single point with electric field gradients, 2 runs (9 atoms): 37 s (1,944 k-points) and 60 s (3,872 k-points) on 16 vCPUs (AMD EPYC).", "Our DFT code, r²SCAN single point (9 atoms, 960 k-points): 27 s on 16 vCPUs (AMD EPYC).", "Together these used 33 vCPU-minutes."]}}